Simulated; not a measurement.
{"formula": "BaSi6N8", "space_group": "Imm2", "property": "Bader charges", "method": {"name": "r²SCAN, with Bader's analysis of the density", "program": "our DFT code", "known_error": "In our tests on over 100 crystals, our DFT code's and VASP's mean charges of an element differed by 0.01 e in the median, and by about 0.3 e at most, in perchlorates, where our DFT code's match a calculation with all the electrons."}, "notes": ["Sites are numbered by element in the order of the structure's list, and are given only where an element's atoms differ by 0.05 e or more.", "A Bader charge is not an oxidation state: in a salt it's usually smaller, and in an alloy it also counts how the atoms share the space.", "Our own script averages the atoms' charges, and gives any maximum of the density on a bond between two like atoms of a non-metal or metalloid to those atoms.", "The remaining notes are on the crystal's structure and ground state.", "The gap in r²SCAN is typically 20 to 30% too narrow, by our tests."], "structure": {"cell": {"a": 7.938, "b": 9.357, "c": 4.841}, "sites": [["Ba", "2a", 0, 0, 0], ["Si", "4d", 0, 0.3715, 0.4835], ["Si", "8e", 0.2011, 0.3391, 0.9884], ["N", "4c", 0.2154, 0, 0.5445], ["N", "4d", 0, 0.3176, 0.1386], ["N", "8e", 0.1794, 0.2982, 0.6371]], "relaxed_in": "r²SCAN", "starting_structure": "a calculated one from the Materials Project"}, "values": {"mean_charges_e": {"Ba": 1.58, "Si": 2.92, "N": -2.39}, "charges_of_unlike_sites_e": {"Si1": 2.38, "Si2": 3.19, "N1": -2.33, "N2": -2.4, "N3": -2.41}, "mean_basin_volumes_Å3": {"Ba": 24.1, "Si": 4.5, "N": 16.1}}, "ground_state": {"method": "r²SCAN", "program": "our DFT code", "energy_above_hull_meV_per_atom": 0, "magnetic_order": "none"}, "run_times": {"this_property": ["Our DFT code, r²SCAN single point with Bader charges (15 atoms, 256 k-points): 21 s on 4 vCPUs (AMD EPYC)."]}}